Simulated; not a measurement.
{"formula": "K2CuNbSe4", "space_group": "Fddd", "property": "lattice thermal conductivity", "of": {"temperature_K": 600}, "method": {"name": "the phonons' Boltzmann equation with three-phonon, four-phonon and isotope scattering, and wave-like tunnelling between branches, on forces from r²SCAN+rVV10", "program": "The DFT code, phono3py 4.13 and FourPhonon 1.3, with our own scripts for the force constants", "known_error": "In our tests near 300 K, some in PBEsol, crystals that were too anharmonic for this method or had imaginary modes came out at 0.3 to 4 times the measured value."}, "notes": ["The crystal is taken as perfectly ordered, and any mixing of its elements on one kind of site, as in a solid solution, would usually lower the conductivity, and greatly if their masses differ widely.", "Wavevectors q are in the reciprocal axes of the conventional cell.", "The remaining notes are on the crystal's structure and ground state.", "r²SCAN+rVV10 puts Cu's and Ag's filled d levels too high, so such a compound's gap is typically 0.6 to 1.1 eV too narrow, and can close."], "caution": "Some of these results are doubtful; see the notes after them.", "values": {"conductivity_W_per_m_K": null}, "structure": {"origin_choice": 2, "cell": {"a": 5.709, "b": 13.387, "c": 23.793}, "sites": [["K", "16g", 0.125, 0.125, 0.4451], ["Cu", "8a", 0.125, 0.125, 0.125], ["Nb", "8b", 0.125, 0.125, 0.625], ["Se", "32h", 0.1213, 0.2707, 0.9327]], "relaxed_in": "r²SCAN+rVV10", "starting_structure": "a calculated one from the Materials Project"}, "ground_state": {"method": "r²SCAN+rVV10", "program": "dft", "energy_above_hull_meV_per_atom": 0, "magnetic_order": "none"}, "notes_on_the_results": {"notes": ["The conductivity isn't settled, since at 600 K the calculated widths of its phonons are on average 16.0% of their frequencies, counting none as over 100%, and we trust this perturbation theory only up to 8%. Without four-phonon scattering, whose calculated rates are unsure once they are so high, the mean width would be 6.2%. The fitted force constants give no imaginary phonon.", "The solution itself came to 0.38 W/(m K), as a mean over directions. That and the figures below may be far off, and count as no values. In our tests, crystals that were too anharmonic mostly came out at 0.4 to 0.9 times their measured conductivities, but CuI at 4 times. The force constants were fitted to the forces in 86 randomly displaced supercells, with Born charges found by perturbation theory with r²SCAN.", "By direction, the solution came to 0.61 W/(m K) along a, 0.30 along b and 0.24 along c.", "The heat capacity is 1.44 MJ/(m³ K). In displacements as large as classical thermal motion's, the cubic forces are 29% of the harmonic ones. The strongest bonds set that figure, which says little of a loosely held atom. Over all the modes, most of which carry little heat, the phonons' widths are on average 16.0% of their frequencies, and would be 6.2% without four-phonon scattering. Four-phonon collisions make 30% of the scattering of those that carry the heat.", "Half of the heat is carried by phonons below 33 cm⁻¹, and nine tenths below 114, in a spectrum that reaches 342 and whose widest gap runs from 182 to 251. Half is carried by free paths of over 2.9 nm, in modes that hold 1.5% of the heat capacity. Half is carried by phonons that are faster than 1.6 km/s, and half by those that live longer than 1.6 ps. These medians follow whichever modes still carry the heat, so more scattering can raise them. Those figures are of the mean over directions. In the worst one, half of the heat is carried by modes that hold 0.11% of the heat capacity, and the carriers' velocities have a median component that way of 1.2 km/s, and their lifetimes a median of 5.4 ps. In the best, those are 1.6%, 1.5 km/s and 0.98 ps.", "By frequency, in steps of 20 cm⁻¹ from zero, the shares of the heat are 27, 31, 18, 11, 2, 3 and 4%, with 4% above 140. By branch, counted from the lowest at each wavevector, the first 6 carry 16, 16, 13, 11, 4 and 3%, and the other 42 together 38%.", "These are the 8 modes with the largest shares of the heat on this mesh of 540 wavevectors, each with its number of equivalent wavevectors, its frequency, speed and lifetime, and their joint share: branch 3 at q = (0, 1/5, 0), ×2, 14 cm⁻¹, 2.7 km/s, 25 ps, 4.3%; branch 4 at q = (1/9, 0, 0), ×2, 28 cm⁻¹, 4.2 km/s, 3.7 ps, 2.1%; branch 3 at q = (0, 0, 1/3), ×2, 14 cm⁻¹, 3.0 km/s, 12 ps, 2.1%; branch 2 at q = (0, 1/5, 1/3), ×4, 12 cm⁻¹, 1.7 km/s, 15 ps, 1.8%; branch 3 at q = (0, 1/5, 1/3), ×4, 17 cm⁻¹, 2.3 km/s, 7.8 ps, 1.6%; branch 2 at q = (1/9, 0, 1/3), ×4, 15 cm⁻¹, 2.1 km/s, 6.7 ps, 1.4%; branch 4 at q = (1/9, 1/5, 1/3), ×8, 32 cm⁻¹, 3.5 km/s, 1.3 ps, 1.4%; branch 2 at q = (1/9, 1/5, 1/3), ×8, 17 cm⁻¹, 1.7 km/s, 5.4 ps, 1.3%. The modes nearest Γ also stand for the longer waves that the mesh misses, so their shares, and those of the lowest frequencies, depend on the mesh. The four-phonon rates are sampled at random, so the lifetime and share of a mode that is scattered mostly that way can be far off.", "It would be 32% higher without four-phonon scattering, the same with one isotope of each element, and 1% higher by relaxation times. Tunnelling between modes gives 38% of it, or 0.15 W/(m K), which is left out of the shares of the heat above. Our own correction for the longest sound waves, which phono3py's mesh samples poorly, gives 6% of the conductivity. In grains of 100 nm, whose walls scatter every phonon, it is 0.36 W/(m K), or 95% as much. That includes 0.15 W/(m K) of tunnelling, which was calculated again with the walls' scattering added to the modes' widths. Of the heat in those grains, tunnelling aside, half is carried below 37 cm⁻¹ and nine tenths below 119, and the lowest three branches carry 41%. With tunnelling, the conductivity within such a grain is 0.59 W/(m K) along a, 0.27 along b and 0.22 along c. Tunnelling isn't calculated again for the mean values without four-phonon scattering and with one isotope of each element, but is held at 0.15 W/(m K).", "By the fitted force constants, the lowest optical mode at Γ is 23 cm⁻¹, moving the atoms mostly along b, with 62% of its kinetic energy on Se, 17% on Nb and 15% on Cu; and the lowest mode of the waves that double the cell, at the zone-boundary point q = (0, 0, 1), is 12 cm⁻¹, with 59% of its kinetic energy on Se, 17% on Nb, 12% on Cu and 12% on K. Under 40 cm⁻¹ the fit can be off by tens of cm⁻¹, and can hide a weak instability. A mode can be low because its atoms are heavy, so these shares needn't show which atom is held most loosely.", "At 600 K its phonons are strongly damped. Heat then also shifts their frequencies, which is left out, and can change the value by a third or more.", "A separate calculation of its harmonic spectrum, by frozen waves, found no imaginary mode at its own wavevectors."]}, "run_times": {"this_property": ["Drawing of randomly displaced supercells: 2 s on 4 vCPUs (AMD EPYC).", "r²SCAN+rVV10 single point, 90 runs: from 12 s (48 atoms, 6 k-points) to 51 s (80 atoms, 8 k-points) on 16 vCPUs (AMD EPYC), summing to 40 min.", "r²SCAN DFPT permittivity and Born charges with their ground state (16 atoms, 40 k-points, further k-points of its own for the field's response): 21 s on 16 vCPUs (AMD EPYC).", "phono3py and FourPhonon, phonon Boltzmann transport with three-phonon scattering and randomly sampled four-phonon processes, after a fit of force constants to given forces (16 atoms, 540 three-phonon q-points): 7.5 min on 16 vCPUs (AMD EPYC).", "Together these used 13 vCPU-hours."]}}